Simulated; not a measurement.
{"title": "Sb dissolved in HfN", "series": ["Guests in HfN, between the sites", "Guests in HfN, on the Hf site", "Guests in HfN, on the N site", "Sb in conducting nitrides, between the sites", "Sb in conducting nitrides, on a metal's site", "Sb in conducting nitrides, on a non-metal's site"], "method": "Plane-wave PAW DFT in our DFT code, in a neutral periodic cell of the ideal crystal, of fixed size, at 0 K, with no zero-point energy or spin–orbit coupling. The learned potential PET-OMat-S 1.0 proposed starting structures, and gives none of the values. r²SCAN relaxed them with quicker settings: a 2×2×2 k-mesh, a smearing of 0.2 eV, coarser grids, larger cores for a host's late metals, and plane waves that fade out around 390 eV. r²SCAN's energies are single points at those structures, on a 6×6×6 mesh (interpolated from a coarser one) with that cutoff at 510 eV and a search for lower electronic and magnetic states, and are extrapolated from a smearing of 0.1 eV to none. PBEsol, RPBE and optB86b-vdW gave single points on the coarse mesh, with spin only where r²SCAN has moments and with those structures stretched to each one's own lattice, and take r²SCAN's correction for the mesh.", "definitions": "A solution energy is that of putting one guest atom in the crystal, and is positive where that costs energy. The guest comes from rhombohedral Sb. A removed host atom goes to a reservoir at either of two limits. Each is where the host meets that pure element (hexagonal close-packed Hf; N₂ gas) or, if that comes first, where the other element's vacancies cost nothing. Each method has its own limits, which are named as in r²SCAN. These are outer bounds, which ignore antisites, the host's other compounds and any that the guest would form. A relaxation volume is by how much the defect would swell a free crystal, from the cell's pressure. The strain energy is roughly what that swelling would take off the solution energy, and hasn't been taken off. A route's highest saddle includes the making of any vacancy, and so is its activation energy in equilibrium, along its easiest direction. Routes and sites that aren't listed aren't compared, and may be lower.", "known_errors": "These solution energies haven't been checked against measurements. Interstitials' barriers in compounds haven't been checked against measurements. In compounds, activation energies were on average 51% off the measured ones, and 9 of 10 were too high. That misses our mark for the values. In tests, a final mesh 1.6 times as dense moved 9 solution energies by 0.03 eV on average (0.9% of their size, and 0.06 eV at most). Cells of twice the size moved 15 solution energies by 0.05 eV on average (1.4% of their size, and 0.19 eV at most). VASP in our DFT code's place moved 9 solution energies by 0.01 eV on average (0.3% of their size, and 0.03 eV at most).", "host": {"name": "HfN", "structure": "rock salt", "space_group": "Fm-3m (225)", "r²SCAN lattice constants, Å": [4.526, 4.526, 4.526], "r²SCAN bulk modulus, GPa": 282, "supercell": "128 sites, at least 12.8 Å from their images", "formation energy, eV per atom": {"r²SCAN": -1.88, "PBEsol": -1.88, "RPBE": -1.46, "optB86b-vdW": -1.88}, "r²SCAN mean Bader charges, e": {"Hf": 2.02, "N": -2.02}, "r²SCAN chemical potentials, in eV from the pure elements'": {"Hf-rich (where N vacancies cost nothing)": {"Hf": -0.43, "N": -3.33}, "N-rich (where Hf vacancies cost nothing)": {"Hf": -1.31, "N": -2.44}}}, "sites": {"on the Hf site": {"solution energy, eV": {"against pure Hf": {"r²SCAN": 7.69, "PBEsol": 7.19, "RPBE": 6.84, "optB86b-vdW": 7.19}, "Hf-rich (where N vacancies cost nothing)": {"r²SCAN": 7.26, "PBEsol": 6.85, "RPBE": 6.47, "optB86b-vdW": 6.87}, "N-rich (where Hf vacancies cost nothing)": {"r²SCAN": 6.37, "PBEsol": 4.95, "RPBE": 5.7, "optB86b-vdW": 5.22}}, "agreement": "r²SCAN, PBEsol, RPBE and optB86b-vdW put its value against pure Hf from 6.84 to 7.69 eV, a spread of 11% of r²SCAN's value.", "in r²SCAN": {"guest's nearest atoms' distances, Å": {"N": [2.32, 2.32, 2.32, 2.32, 2.32, 2.32]}, "guest's Bader charge, e": 1.59, "guest's Bader volume, Å³": 13.6, "guest's moment, μB": 0.0, "relaxation volume, Å³": 6.5, "those distances in the perfect crystal, Å": {"N": [2.26, 2.26, 2.26, 2.26, 2.26, 2.26]}, "guest's distance from the site, Å": 0.0, "largest move of a host atom, Å": 0.06, "strain energy of the fixed cell, eV": 0.03, "atoms around the guest (x y z from it, Å)": "N 0.00 0.00 2.32; N 0.00 -2.32 0.00; N -2.32 0.00 0.00; N 2.32 0.00 0.00; N 0.00 2.32 0.00; N 0.00 0.00 -2.32; Hf 0.00 -2.29 2.29; Hf -2.29 0.00 2.29; Hf 2.29 0.00 -2.29; Hf 2.29 -2.29 0.00; Hf -2.29 2.29 0.00; Hf 0.00 2.29 -2.29; Hf 2.29 2.29 0.00; Hf -2.29 -2.29 0.00; Hf 2.29 0.00 2.29; Hf 0.00 -2.29 -2.29; Hf 0.00 2.29 2.29; Hf -2.29 0.00 -2.29"}}, "on the N site": {"solution energy, eV": {"against pure N": {"r²SCAN": 10.39, "PBEsol": 10.22, "RPBE": 9.25, "optB86b-vdW": 10.17}, "Hf-rich (where N vacancies cost nothing)": {"r²SCAN": 7.06, "PBEsol": 6.82, "RPBE": 6.7, "optB86b-vdW": 6.73}, "N-rich (where Hf vacancies cost nothing)": {"r²SCAN": 7.95, "PBEsol": 8.71, "RPBE": 7.47, "optB86b-vdW": 8.39}}, "agreement": "r²SCAN, PBEsol, RPBE and optB86b-vdW put its value against pure N from 9.25 to 10.39 eV, a spread of 11% of r²SCAN's value.", "in r²SCAN": {"guest's nearest atoms' distances, Å": {"Hf": [2.55, 2.55, 2.55, 2.55, 2.55, 2.55], "N": [3.25, 3.25, 3.25, 3.25, 3.25, 3.25, 3.25, 3.25, 3.25, 3.25, 3.25, 3.25]}, "guest's Bader charge, e": -1.43, "guest's Bader volume, Å³": 21.9, "guest's moment, μB": 0.0, "relaxation volume, Å³": 24.2, "those distances in the perfect crystal, Å": {"Hf": [2.26, 2.26, 2.26, 2.26, 2.26, 2.26]}, "guest's distance from the site, Å": 0.0, "largest move of a host atom, Å": 0.28, "strain energy of the fixed cell, eV": 0.35, "atoms around the guest (x y z from it, Å)": "Hf 0.00 -2.55 0.00; Hf 2.55 0.00 0.00; Hf -2.55 0.00 0.00; Hf 0.00 2.55 0.00; Hf 0.00 0.00 2.55; Hf 0.00 0.00 -2.55; N -2.30 0.00 -2.30; N 0.00 2.30 2.30; N 2.30 2.30 0.00; N 2.30 0.00 2.30; N 0.00 -2.30 -2.30; N -2.30 -2.30 0.00; N 0.00 2.30 -2.30; N -2.30 2.30 0.00; N 2.30 0.00 -2.30; N -2.30 0.00 2.30; N 0.00 -2.30 2.30; N 2.30 -2.30 0.00"}}, "added, as an interstitial": {"solution energy, eV": {"r²SCAN": 12.58, "PBEsol": 12.94, "RPBE": 11.87, "optB86b-vdW": 12.61}, "agreement": "r²SCAN, PBEsol, RPBE and optB86b-vdW put it from 11.87 to 12.94 eV, a spread of 9% of r²SCAN's value.", "in r²SCAN": {"form": "The guest is on a site of N, 0.13 Å from its centre. An atom of N (3.5 Å from the guest) lies off the sites, 1.97 Å from an atom of Hf.", "guest's nearest atoms' distances, Å": {"Hf": [2.54, 2.55, 2.55, 2.58, 2.58, 2.59], "N": [3.15, 3.22, 3.22, 3.26, 3.26, 3.28, 3.28, 3.29, 3.29]}, "guest's Bader charge, e": -1.44, "guest's Bader volume, Å³": 22.4, "guest's moment, μB": 0.0, "relaxation volume, Å³": 38.7, "atoms around the guest (x y z from it, Å)": "Hf 0.28 0.28 -2.51; Hf 0.13 -2.54 0.15; Hf -2.54 0.13 0.15; Hf 2.58 0.10 0.09; Hf 0.10 2.58 0.09; Hf 0.11 0.11 2.58; N -2.23 -2.23 0.10; N -2.51 0.27 -1.99; N 0.27 -2.51 -1.99; N -2.20 0.07 2.40; N 0.07 -2.21 2.40; N -2.24 2.39 0.10; N 2.39 -2.24 0.10; N 0.09 2.42 -2.23; N 2.42 0.09 -2.23; N 0.06 2.37 2.37; N 2.37 0.06 2.37; N 2.37 2.37 0.08", "strain energy of the fixed cell, eV": 0.89}}}, "compared": {"Hf-rich (where N vacancies cost nothing)": {"lowest of these sites": {"r²SCAN": "N site", "PBEsol": "N site", "RPBE": "Hf site", "optB86b-vdW": "N site"}, "each route's highest saddle over the guest on its lowest site, or in a pair with a vacancy where that lies lower, eV": {"as an interstitial": {"r²SCAN": 9.61, "PBEsol": 9.83, "RPBE": 8.93, "optB86b-vdW": 9.7}, "by Hf vacancies": {"r²SCAN": 4.7, "PBEsol": 6.22, "RPBE": 4.06, "optB86b-vdW": 5.9}, "by N vacancies": {"r²SCAN": 3.21, "PBEsol": 3.28, "RPBE": 2.93, "optB86b-vdW": 3.25}}, "such a pair's depth under the lowest site, with its vacancy paid for and with no clusters, eV": {"on N sites": {"r²SCAN": 0.4, "PBEsol": 0.33, "RPBE": 0.1, "optB86b-vdW": 0.36}}, "lowest of these routes": {"r²SCAN": "by N vacancies", "PBEsol": "by N vacancies", "RPBE": "by N vacancies", "optB86b-vdW": "by N vacancies"}}, "N-rich (where Hf vacancies cost nothing)": {"lowest of these sites": {"r²SCAN": "Hf site", "PBEsol": "Hf site", "RPBE": "Hf site", "optB86b-vdW": "Hf site"}, "each route's highest saddle over the guest on its lowest site, or in a pair with a vacancy where that lies lower, eV": {"as an interstitial": {"r²SCAN": 10.37, "PBEsol": 11.46, "RPBE": 9.91, "optB86b-vdW": 11.04}, "by Hf vacancies": {"r²SCAN": 3.69, "PBEsol": 4.05, "RPBE": 3.5, "optB86b-vdW": 3.92}, "by N vacancies": {"r²SCAN": 5.75, "PBEsol": 8.7, "RPBE": 5.43, "optB86b-vdW": 7.9}}, "such a pair's depth under the lowest site, with its vacancy paid for and with no clusters, eV": {"on Hf sites": {"r²SCAN": 0.48, "PBEsol": 0.08, "RPBE": 0.3, "optB86b-vdW": 0.19}}, "lowest of these routes": {"r²SCAN": "by Hf vacancies", "PBEsol": "by Hf vacancies", "RPBE": "by Hf vacancies", "optB86b-vdW": "by Hf vacancies"}}}, "run_times": ["r²SCAN relaxation of the perfect supercell, in our DFT code (128 atoms): 129 s on 16 vCPUs (AMD EPYC).", "r²SCAN single points at the full cutoff, on the fine mesh with a search for lower electronic states, and on the coarse mesh, in our DFT code, 8 runs (128 to 129 atoms): 47 to 64 s each on one H100.", "single points in PBEsol, RPBE, optB86b-vdW, in our DFT code (128 atoms): 206 s on 8 vCPUs (AMD EPYC).", "relaxations of a reference crystal or molecule in each functional, in our DFT code, 8 runs (2 to 6 atoms): 8 to 54 s each on 8 vCPUs (AMD EPYC).", "a search for single sites' forms with the learned potential PET-OMat-S 1.0, which only proposes structures, 2 runs (128 atoms): 67 to 84 s each on 4 vCPUs (AMD EPYC).", "r²SCAN relaxations of one site, in our DFT code, 2 runs (128 atoms): 181 to 288 s each on 8 vCPUs (AMD EPYC 9755, Intel Xeon 6975P-C).", "single points in PBEsol, RPBE, optB86b-vdW, in our DFT code, 3 runs (128 to 129 atoms): 15 to 40 s each on one H100.", "a search for forms and paths with the learned potential PET-OMat-S 1.0, which only proposes structures (129 atoms): 1,569 s on 8 vCPUs (AMD EPYC).", "a stretch of the search for the lowest path, which is many r²SCAN relaxations and elastic bands, in our DFT code, 2 runs (129 atoms): 399 to 1,305 s each on one H100.", "a search for forms and paths with the learned potential PET-MAD-S 1.6, which only proposes structures (129 atoms): 3,866 s on 8 vCPUs (Intel Xeon)."]}